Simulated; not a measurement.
{"formula": "LiSmSn2", "space_group": "Cmcm", "property": "plasma frequency and Fermi velocity", "method": {"name": "r²SCAN", "program": "Our DFT code and BoltzTraP2 26.3.1", "known_error": "In our tests on 28 metals, its plasma frequencies missed the measured ones by 13% in the median and were mostly too high, most of all in the magnets Fe and FeSn, at 1.7 and 2.6 times the measured."}, "notes": ["BoltzTraP2 interpolated the bands from 3553 irreducible k-points. The sums over the Fermi surface are at 300 K, without spin–orbit coupling. The plasma frequency is Drude's, unscreened. All electrons are taken to have one mean free path λ, which isn't calculated. Correlations that make electrons heavier are left out.", "The remaining notes are on the crystal's structure and ground state.", "A real form can lie above another if it is made at high pressure or temperature. DFT can also misrank two forms, as r²SCAN puts rutile above anatase, and hcp Co above bcc.", "Sm is calculated as trivalent, with its 4f electrons held in the core, so their moment and levels are left out. Its PAW file is pslibrary's, regenerated with an added f projector that was set by agreement with VASP.", "The ground state's values with spin–orbit coupling are our DFT code's without it, plus the changes that VASP finds in r²SCAN, since our DFT code can't add it with our PAW files that hold 4f electrons in the core."], "caution": "The crystal's structure or ground state is in some doubt; see the notes after the results.", "values": {"plasma_frequency_eV": 3.36, "rms_fermi_velocity_1e5_m_per_s": 6.42, "resistivity_times_mean_free_path_1e-16_ohm_m2": 30.4, "lowest_plasma_frequency_eV": 1.96, "highest_plasma_frequency_eV": 3.94, "resistivity_times_mean_free_path_along_best_axis_1e-16_ohm_m2": 23.7, "resistivity_times_mean_free_path_along_worst_axis_1e-16_ohm_m2": 65.8}, "structure": {"cell": {"a": 4.482, "b": 18.989, "c": 4.469}, "sites": [["Li", "4c", 0, 0.1752, 0.25], ["Sm", "4c", 0, 0.3916, 0.25], ["Sn", "4c", 0, 0.0444, 0.25], ["Sn", "4c", 0, 0.7502, 0.25]], "relaxed_in": "r²SCAN", "starting_structure": "a calculated one from the Materials Project"}, "ground_state": {"method": "r²SCAN", "program": "our DFT code", "energy_above_hull_meV_per_atom": 53, "magnetic_order_without_4f_moments": "none"}, "notes_on_the_results": {"notes": ["The plasma frequency is 3.94 eV along a, 3.82 along c and 1.96 along b, with a root mean square of 3.36. On their own k-mesh, these sums have 0.25 states per eV and atom at the Fermi level.", "The resistivity times λ is 23.7 × 10⁻¹⁶ Ω m² along a, 24.2 along c and 65.8 along b, with a harmonic mean of 30.4.", "The remaining notes are on the crystal's structure and ground state.", "Another structure of this formula, one built by analogy with a form of LiSmGe₂, in space group Pnma, lies 26 meV per atom below the crystal."]}, "run_times": {"this_property": ["Our DFT code, r²SCAN single point with band energies (8 atoms, 280 k-points, bands at 85 k-points): 27 s on 4 vCPUs (AMD EPYC).", "Our DFT code, r²SCAN single point with band energies, 9 runs (8 atoms, 280 k-points): from 14 s (bands at 202 k-points) to 30 s (bands at 1,777 k-points) on 16 vCPUs (AMD EPYC), summing to 2.9 min.", "BoltzTraP2, band interpolation and Boltzmann transport, 4 runs (8 atoms): from 4 s (3 bands, 85 irreducible k-points) to 9 s (5 bands, 1,243 irreducible k-points) on 4 vCPUs (AMD EPYC), summing to 23 s.", "BoltzTraP2, band interpolation and Boltzmann transport (8 atoms, 5 bands, 3,553 irreducible k-points): 34 s on 32 vCPUs (AMD EPYC).", "Together these used 68 vCPU-minutes."]}}